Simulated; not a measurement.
{"formula": "Tl3AsSe3", "space_group": "R3m", "property": "the elastic constants, and the bulk, shear and Young's moduli, in a hybrid", "method": {"name": "small strains in a hybrid, starting from the crystal as relaxed in B3LYP", "program": "dft", "run_in": "B3LYP", "as_run": ["The DFT code strained the relaxed crystal in B3LYP. Its stresses are corrected for a coarse k-mesh by runs of r²SCAN."], "by_quantity": ["bulk modulus: B3LYP, Hill's mean"], "in_general": "The crystal is strained slightly along each independent direction, in the hybrid that relaxed it and its own magnetic order. Each cell's atoms are relaxed on a coarse k-mesh, and r²SCAN's change of stress on a fine one corrects for that, except in a magnetic or correlated insulator, or where a strain nearly closes r²SCAN's gap. The moduli are Hill's means at 0 K. The DFT code relaxes the crystal and each strained cell's atoms, and gives the stresses. Our own scripts combine them and fit the constants."}, "notes": ["The DFT code strained the relaxed crystal in B3LYP. Its stresses are corrected for a coarse k-mesh by runs of r²SCAN."], "caution": "Some of these results are doubtful; see the notes after them.", "values": {"bulk_modulus_in_GPa": 5, "shear_modulus_in_GPa": 1, "Young's_modulus_in_GPa": 3}, "structure": {"cell": {"a": 10.659, "c": 7.828}, "sites": [["Tl", "9b", 0.1381, 0.8619, 0], ["As", "3a", 0, 0, 0.5344], ["Se", "9b", 0.1196, 0.8804, 0.406]], "relaxed_in": "B3LYP", "starting_structure": "a calculated one from the Materials Project"}, "notes_on_the_results": {"notes": ["Elastic constants in GPa (atoms relaxed under strains of about 1%, x along a and y in the plane of a and b): C₁₁ = 8.5, C₁₂ = 3.7, C₁₃ = 4.3, C₃₃ = 4.2, C₄₄ = 0.9, C₁₄ = 0.0.", "A polycrystal, by Hill's mean: bulk modulus 4.7 GPa, shear modulus 1.2 GPa, Young's modulus 3.3 GPa, Poisson's ratio 0.38. The crystal is so anisotropic that the mean is only a rough guide, since Reuss's and Voigt's bounds put the shear modulus between 1.0 and 1.4 GPa."]}, "run_times": {"this_calculation": ["r²SCAN relaxation in a fixed cell for the elastic constants (7 atoms, 100 k-points, 5 steps): 40 s on 4 vCPUs (AMD EPYC).", "r²SCAN relaxation in a fixed cell for the elastic constants, 4 runs (7 atoms, 100 k-points): from 30 s (6 steps) to 44 s (7 steps) on 16 vCPUs (AMD EPYC), summing to 2.6 min.", "B3LYP relaxation in a fixed cell for the elastic constants, 4 runs (7 atoms, 3×3×3 k-mesh, 3 steps): 77 s to 2.0 min each on 16 vCPUs, summing to 7.0 min.", "r²SCAN single point for the elastic constants, 8 runs (7 atoms): from 10 s (3×3×3 k-mesh) to 24 s (100 k-points) on 4 vCPUs, summing to 2.3 min.", "Together these used 2.8 vCPU-hours."]}}